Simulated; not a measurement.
{"formula": "Cu2BeSnSe4", "space_group": "I-4", "property": "point defect", "of": {"defect": "V on Sn's site"}, "method": {"name": "HSE06 supercell at one k-point, with the atoms held where r²SCAN left them after a search in PBEsol, and corrected for its size", "program": "VASP 6.6.1, with our DFT code for the band gap and the permittivities, and pydefect 0.10.1 for the correction", "known_error": "Twelve levels of V to Ni in five semiconductors, none an oxide or halide, lay 0.2 eV too near the valence band on average and up to 0.75."}, "notes": ["Charges from +1 to −1 were calculated, in a supercell of 48 atoms whose images lie 10.4 Å apart. There, at one mean-value k-point, away from Γ, VASP relaxed 16 defect structures with PBEsol, and then, with r²SCAN, the best at each charge that the defect held. A relaxation stops, often at its first step in the second functional, once it is predicted to gain under 4 meV more in the first or 8 meV in the second, and that gain is counted. One that runs out of steps may have up to 50 meV left. The size correction (after Kumagai and Oba) uses a static permittivity of 11.9 to 12.5 by axis, from our DFT code's perturbation theory with r²SCAN. That functional gives this crystal a direct gap of only 0.48 eV, so the permittivity is a rough one, from a coarse k-mesh that avoids the points of high symmetry.", "Where V has a partly filled d or f shell, its levels are less sure, since its structures and spins come from semilocal functionals, and a hybrid too can misplace such a shell.", "Only the nearest neighbours are listed, so longer bonds may be left out.", "The remaining notes are on the crystal's structure and ground state.", "r²SCAN puts Cu's and Ag's filled d levels too high, so such a compound's gap is typically 0.6 to 1.1 eV too narrow, and can close."], "values": {"host_band_gap_eV": 1.2, "stable_charges": [0, -1], "transition_levels": [{"charges": "0/-1", "above_valence_band_eV": 0.16, "below_conduction_band_eV": 1.04}]}, "structure": {"cell": {"a": 5.593, "c": 11.016}, "sites": [["Cu", "2a", 0, 0, 0], ["Cu", "2c", 0, 0.5, 0.25], ["Be", "2b", 0, 0, 0.5], ["Sn", "2d", 0, 0.5, 0.75], ["Se", "8g", 0.224, 0.2507, 0.3871]], "relaxed_in": "r²SCAN", "starting_structure": "a calculated one, made by putting other elements into a structure from the Materials Project or the Crystallography Open Database and relaxing it with the learned potential PET-OMat"}, "ground_state": {"method": "r²SCAN", "program": "our DFT code", "energy_above_hull_meV_per_atom": 18, "magnetic_order": "none"}, "notes_on_the_results": {"notes": ["VASP then ran HSE06 on three of the defect's structures and on the perfect cell, with the atoms held. Those are the states that were stable in r²SCAN or might become so, with any other spin that lay lowest in PBEsol but that neither of the two could hold, and the hybrid hasn't tested any other charge. The valence-band top is the perfect cell's highest level, moved by r²SCAN's step from its k-point to the true top, and the gap of 1.2 eV is HSE06's by our DFT code. These values leave out spin–orbit coupling, which narrows the ground state's gap by 0.03 eV.", "As the Fermi level rises through the gap, the defect's charge goes from 0 to −1. (0/−1) lies 0.16 eV above the valence-band top and 1.04 eV below the conduction-band bottom. No positive state was found to be stable in the gap (though the crossing (+1/0) lies only 0.47 eV inside the valence band).", "Counting from the valence-band top, the study from r²SCAN's energies, in the same gap, has (+1/0) at 0.16 eV; (0/−1) at 0.69 eV.", "At a charge of 0, with one unpaired electron and 67% of the atoms' spin on one V, it has 4 Se at 2.42 Å, where Sn had 4 Se at 2.57 Å. At a charge of −1, with two unpaired electrons and 90% of the atoms' spin on one V, it has 4 Se at 2.45 Å, where Sn had 4 Se at 2.57 Å."]}, "run_times": {"this_property": ["Our DFT code, r²SCAN single point (8 atoms, 4×4×4 k-mesh): 7 s on 4 vCPUs (AMD EPYC).", "Our DFT code, HSE06 single point with band energies (8 atoms, 5×5×5 k-mesh, bands at 1 k-point): 70 s on 16 vCPUs (AMD EPYC).", "Our DFT code, r²SCAN single point with band energies (8 atoms, 128 k-points, bands at 4 k-points): 10 s on 4 vCPUs (AMD EPYC).", "Our DFT code, r²SCAN DFPT permittivity and Born charges with their ground state (8 atoms, 4×4×4 k-mesh): 12 min on 4 vCPUs (AMD EPYC).", "Our DFT code, r²SCAN DFPT Γ-point phonons with their ground state (8 atoms, 4×4×4 k-mesh): 11 min on 16 vCPUs (AMD EPYC).", "pydefect, finite-size charge corrections, 16 runs: 2 to 3 s each on 4 vCPUs (AMD EPYC), summing to 39 s.", "Its runs, timed or not, include those on the perfect crystal, and the semilocal search for the defect's structures."]}}